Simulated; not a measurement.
{"formula": "InSn2GeTe4", "space_group": "P2/m", "property": "plasma frequency and Fermi velocity", "method": {"name": "r²SCAN+rVV10", "program": "The DFT code and BoltzTraP2 26.3.1", "known_error": "In our tests on 28 metals, its plasma frequencies missed the measured ones by 13% in the median and were mostly too high, most of all in the magnets Fe and FeSn, at 1.7 and 2.6 times the measured."}, "notes": ["BoltzTraP2 interpolated the bands from 1744 irreducible k-points. The sums over the Fermi surface are at 300 K, without spin–orbit coupling. The plasma frequency is Drude's, unscreened. All electrons are taken to have one mean free path λ, which isn't calculated. Correlations that make electrons heavier are left out."], "structure": {"cell": {"a": 7.591, "b": 4.363, "c": 7.594, "beta": 109.3}, "sites": [["In", "1a", 0, 0, 0], ["Sn", "1e", 0.5, 0.5, 0], ["Sn", "1g", 0.5, 0, 0.5], ["Ge", "1f", 0, 0.5, 0.5], ["Te", "2m", 0.2385, 0, 0.74], ["Te", "2n", 0.2428, 0.5, 0.2533]], "relaxed_in": "r²SCAN+rVV10", "starting_structure": "a calculated one from the Alexandria database"}, "values": {"plasma_frequency_eV": 3.42, "rms_fermi_velocity_1e5_m_per_s": 5.97, "resistivity_times_mean_free_path_1e-16_ohm_m2": 27.0, "lowest_plasma_frequency_eV": 3.32, "highest_plasma_frequency_eV": 3.52, "resistivity_times_mean_free_path_along_best_axis_1e-16_ohm_m2": 26.0, "resistivity_times_mean_free_path_along_worst_axis_1e-16_ohm_m2": 28.0}, "ground_state": {"method": "r²SCAN+rVV10", "program": "dft", "energy_above_hull_meV_per_atom": 60, "magnetic_order": "none"}, "notes_on_the_results": {"notes": ["The plasma frequency is 3.52 eV at 5° from the normal to the bc plane, 3.43 at 5° from c and 3.32 along b, with a root mean square of 3.42. On their own k-mesh, these sums have 0.37 states per eV and atom at the Fermi level.", "The resistivity times λ is 26.0 × 10⁻¹⁶ Ω m² at 4° from the normal to the bc plane, 27.2 at 4° from c and 28.0 along b, with a harmonic mean of 27.0."]}, "run_times": {"this_property": ["r²SCAN+rVV10 single point with band energies, 7 runs (8 atoms, 210 k-points): from 9 s (bands at 241 k-points) to 45 s (bands at 1,744 k-points) on 16 vCPUs (AMD EPYC), summing to 2.2 min.", "BoltzTraP2, band interpolation and Boltzmann transport, 4 runs (8 atoms, 4 bands): from 6 s (666 irreducible k-points) to 23 s (1,744 irreducible k-points) on 4 vCPUs (AMD EPYC), summing to 43 s.", "Together these used 39 vCPU-minutes."]}}